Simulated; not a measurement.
{"material": "amorphous SiO₂/largely crystalline HfO₂ with an oxide layer of 50% Li and 50% Ta", "family": "dipole layers between amorphous silica and largely crystalline hafnia", "design": {"dopant": "Li", "codopant": "Ta", "share": 50}, "added_cations_1e14_per_cm2": {"Li": 3.63, "Ta": 3.63}, "method": "Learned potentials made this structure. NEP89 quenched the two films, and PET-MAD relaxed them, and then, with every mass set to 25 u, melted the middle of the stack at 5000 K, held it at 3200 K for 4.5 ps, cooled it to 1400 K in 9 ps and then to 100 K, and relaxed it. r²SCAN at 500 eV (PAW, Γ point, dipole correction) then relaxed it for up to 12 steps, towards 0.12 eV/Å. Atoms tagged 0 stayed where the potentials put them, and those tagged 2 moved as one body. The undoped stacks' and crystalline oxides' values were calculated beforehand in the DFT code, with the same PAW files. A threshold shift is the vacuum step of a blank, which is the same stack with a layer of HfO₂, less this stack's.", "check_against_measurements": "This method missed its check: for six elements, differences between mean shifts were 0.32 V off, where 0.25 was allowed and predicting no change gives 0.44. That supports a large change's direction, and not its size. The other quantities are unchecked. No measured shift was compared for Li.", "limits": "There is no silicon channel, gate metal or fixed charge, and the layer was put at the interface by hand. The potentials have no explicit long-range electrostatics. PET-MAD's energies favour large dipoles more than r²SCAN's do, so it probably exaggerates differences between layers. The slab's free faces can set its gap. The melt's height is fixed by an assumed volume for each oxide, which the added thickness mostly repeats.", "note": "This is one small glass. Its step scatters from glass to glass by 0.6 to 1.2 V, depending on the layer, so only the mean of many is a prediction. A state's shares are as the DFT code divides it among the atoms, and another division would give other shares.", "zero_of_the_shifts": "The blank only adds HfO₂ to HfO₂, which should shift nothing, yet its vacuum step lies 0.26 ± 0.05 V from that of the stack with no layer, for an unknown cause. So the zero of these shifts is unsure by about that much, and those from the blank were mostly more negative than the measured ones.", "threshold_shift_of_all_cells_V": {"mean": -0.584, "standard_error": 0.069, "cells": 128, "mean_from_the_stack_with_no_layer": -0.319}, "r2SCAN": {"vacuum_step_hafnia_less_silica_eV": -1.784, "slab_gap_eV": 2.959, "highest_filled_state_shares": {"O": 0.93, "Si": 0.05, "Hf": 0.0, "Li": 0.02, "Ta": 0.0}, "lowest_empty_state_shares": {"O": 0.33, "Si": 0.0, "Hf": 0.1, "Li": 0.0, "Ta": 0.57}, "threshold_shift_V": 0.768, "largest_force_left_eV_per_angstrom": 0.107, "dopants": {"Li": {"effective_coordination_number": 3.14, "oxygen_bond_angstrom": 1.934, "share_of_its_oxygens_on_Si": 0.5, "share_of_its_oxygens_on_Hf": 0.5}, "Ta": {"effective_coordination_number": 5.36, "oxygen_bond_angstrom": 1.953, "share_of_its_oxygens_on_Si": 0.21, "share_of_its_oxygens_on_Hf": 0.58}}, "Si_O_Si_bridges": 42, "oxygens_on_one_Si": 12, "O_O_bonds": 0}, "structure_from_the_learned_potentials": {"cell_angstrom": [10.5, 10.5, 29.0], "elements": "O Si O O O Si Si Si Si O O Si O O O O Si O O O O O O Si O Si O O O O O Si O O O O Si O O Si O O Si O Si Si O O O Si Si Si Si O Si Si O Si O O O Si Si O O O O O O O O O O Hf O O O Hf Hf Hf O O O Hf O O O O Hf Hf Hf Hf O Hf Hf O O O O O Hf Hf O O O Hf Hf Hf O O O O O O O Hf O O O O O O O Hf O O Hf Hf Hf O O Hf O O O O Hf O O O O O O Hf Li O Li Li Ta Ta O O Li O O Ta O O O O O O O Ta", "tags": "10011101111111000001100011010111011110101011100001010001110100000111000122221112212121111111212211222121222122221112111221121212211122112211221211111111111111111111", "positions_angstrom": [[5.771, 1.2, 10.771], [4.524, 10.298, 6.038], [1.972, 4.996, 6.584], [3.151, 10.467, 9.919], [2.104, 5.202, 10.836], [5.522, 2.665, 11.394], [3.104, 3.962, 7.154], [7.969, 9.055, 12.998], [6.663, 10.37, 10.485], [1.989, 10.285, 12.332], [8.311, 7.52, 12.578], [9.511, 0.972, 13.882], [5.289, 2.629, 13.025], [6.892, 3.442, 10.928], [4.598, 0.019, 7.676], [3.506, 0.895, 5.375], [0.924, 6.164, 7.049], [7.426, 4.479, 6.431], [9.435, 8.549, 8.748], [10.284, 6.756, 10.809], [7.03, 9.761, 11.918], [1.912, 10.171, 6.98], [0.801, 6.593, 8.618], [9.848, 1.529, 6.382], [9.264, 9.926, 13.435], [7.192, 6.376, 12.202], [3.828, 8.836, 5.814], [10.055, 1.775, 12.541], [4.62, 3.964, 6.487], [2.085, 7.06, 15.5], [4.478, 5.94, 10.623], [0.144, 7.75, 9.57], [3.237, 8.404, 8.332], [3.388, 2.112, 14.993], [5.803, 7.262, 12.273], [0.893, 5.968, 13.03], [2.346, 9.537, 11.025], [7.57, 10.186, 7.631], [7.005, 5.257, 13.373], [2.565, 8.672, 6.858], [10.406, 4.134, 11.395], [9.697, 3.078, 6.789], [4.586, 3.109, 14.465], [3.461, 8.313, 11.165], [4.27, 7.086, 11.77], [2.15, 1.126, 6.258], [9.974, 0.565, 7.695], [9.91, 5.659, 6.665], [6.497, 2.114, 7.018], [3.51, 4.721, 10.2], [7.138, 0.727, 6.448], [10.417, 3.336, 12.802], [8.919, 4.444, 7.137], [8.658, 4.427, 8.756], [4.135, 9.626, 8.961], [7.305, 4.503, 9.743], [5.62, 9.382, 9.68], [0.658, 5.57, 11.453], [6.092, 4.233, 8.633], [1.403, 3.294, 13.56], [2.488, 2.455, 7.154], [8.942, 10.105, 8.514], [6.124, 3.7, 7.09], [1.508, 7.546, 6.375], [8.492, 1.073, 5.603], [7.438, 5.855, 10.657], [8.197, 0.132, 9.887], [1.084, 8.901, 10.164], [3.309, 4.565, 8.619], [6.03, 0.002, 5.502], [0.724, 1.404, 5.525], [4.149, 3.348, 10.811], [3.545, 2.679, 21.807], [5.295, 3.795, 22.088], [0.048, 5.206, 21.607], [5.288, 5.166, 23.557], [3.644, 5.836, 17.902], [6.945, 7.171, 19.619], [5.279, 4.57, 18.345], [7.048, 1.212, 23.198], [7.046, 10.456, 21.616], [0.767, 2.871, 17.595], [1.794, 10.416, 23.57], [7.137, 1.888, 19.629], [7.042, 7.93, 21.799], [5.192, 8.763, 20.029], [1.831, 6.141, 19.614], [9.0, 3.442, 19.827], [1.525, 2.567, 15.508], [1.832, 9.846, 18.479], [0.057, 7.075, 19.589], [1.893, 4.649, 18.068], [3.533, 5.206, 21.607], [8.605, 4.673, 18.171], [8.799, 3.794, 22.091], [8.792, 5.169, 23.558], [1.771, 0.929, 19.786], [3.513, 0.508, 18.097], [8.8, 10.417, 23.568], [5.296, 10.417, 23.571], [5.293, 9.047, 22.098], [3.516, 2.07, 19.566], [3.542, 10.455, 21.614], [8.433, 9.001, 16.701], [0.048, 2.679, 21.809], [3.539, 6.457, 23.192], [1.796, 3.797, 22.095], [0.165, 2.088, 19.368], [0.047, 10.457, 21.61], [0.041, 7.931, 21.802], [5.299, 2.359, 23.618], [1.788, 7.61, 23.622], [1.761, 4.547, 15.932], [3.607, 3.298, 17.988], [7.106, 0.202, 18.307], [3.547, 1.21, 23.198], [5.284, 0.98, 19.686], [8.736, 6.242, 19.696], [5.184, 3.464, 20.025], [1.798, 2.359, 23.625], [5.293, 7.607, 23.62], [0.197, 8.418, 18.062], [8.177, 1.725, 14.416], [7.04, 6.46, 23.187], [8.733, 8.742, 19.832], [7.038, 5.205, 21.603], [3.539, 7.192, 19.599], [8.793, 9.047, 22.094], [0.047, 1.208, 23.198], [9.447, 4.079, 13.794], [0.099, 0.381, 17.918], [7.714, 3.679, 14.659], [7.049, 2.68, 21.804], [8.789, 7.609, 23.619], [5.31, 9.919, 16.448], [1.785, 3.479, 19.907], [1.791, 9.047, 22.095], [3.541, 7.93, 21.808], [1.814, 8.636, 20.044], [5.244, 6.132, 19.819], [1.792, 5.167, 23.569], [8.797, 2.36, 23.625], [8.947, 0.967, 19.59], [0.041, 6.461, 23.192], [0.428, 7.228, 16.475], [5.516, 7.092, 15.718], [2.024, 1.465, 12.724], [5.318, 6.021, 14.152], [6.527, 8.566, 16.032], [8.985, 9.853, 18.277], [3.504, 8.545, 18.069], [6.933, 5.776, 18.033], [3.734, 7.274, 16.516], [3.5, 6.685, 13.139], [7.043, 8.995, 14.318], [5.192, 9.944, 18.407], [8.6, 4.266, 16.285], [5.812, 3.378, 15.478], [0.233, 1.162, 14.972], [6.952, 3.213, 18.204], [6.402, 8.29, 18.051], [3.904, 4.577, 14.284], [0.013, 5.64, 17.995], [2.282, 5.71, 14.287]]}, "structure_after_r2SCAN": {"cell_angstrom": [10.5, 10.5, 29.0], "elements": "O Si O O O Si Si Si Si O O Si O O O O Si O O O O O O Si O Si O O O O O Si O O O O Si O O Si O O Si O Si Si O O O Si Si Si Si O Si Si O Si O O O Si Si O O O O O O O O O O Hf O O O Hf Hf Hf O O O Hf O O O O Hf Hf Hf Hf O Hf Hf O O O O O Hf Hf O O O Hf Hf Hf O O O O O O O Hf O O O O O O O Hf O O Hf Hf Hf O O Hf O O O O Hf O O O O O O Hf Li O Li Li Ta Ta O O Li O O Ta O O O O O O O Ta", "tags": "10011101111111000001100011010111011110101011100001010001110100000111000122221112212121111111212211222121222122221112111221121212211122112211221211111111111111111111", "positions_angstrom": [[5.772, 1.087, 10.844], [4.524, 10.298, 6.038], [1.972, 4.996, 6.584], [3.154, 10.429, 9.952], [2.016, 4.975, 10.832], [5.586, 2.583, 11.399], [3.104, 3.962, 7.154], [7.915, 8.813, 12.903], [6.657, 10.269, 10.462], [1.923, 10.367, 12.302], [8.225, 7.248, 12.618], [9.414, 0.72, 13.558], [5.464, 2.539, 13.071], [6.95, 3.309, 10.863], [4.598, 0.019, 7.676], [3.506, 0.895, 5.375], [0.924, 6.164, 7.049], [7.426, 4.479, 6.431], [9.435, 8.549, 8.748], [10.239, 6.683, 10.765], [6.978, 9.459, 11.794], [1.912, 10.171, 6.98], [0.801, 6.593, 8.618], [9.848, 1.529, 6.382], [9.262, 9.667, 13.129], [7.064, 6.182, 12.204], [3.828, 8.836, 5.814], [9.94, 1.597, 12.265], [4.62, 3.964, 6.487], [1.928, 6.56, 15.451], [4.338, 5.953, 10.573], [0.127, 7.729, 9.575], [3.237, 8.404, 8.332], [3.349, 1.754, 14.752], [5.68, 7.067, 12.353], [0.706, 5.736, 12.963], [2.324, 9.522, 11.067], [7.57, 10.186, 7.631], [6.853, 4.98, 13.27], [2.565, 8.672, 6.858], [10.252, 4.011, 11.23], [9.697, 3.078, 6.789], [4.514, 2.843, 14.445], [3.431, 8.325, 11.339], [4.152, 6.995, 11.81], [2.15, 1.126, 6.258], [9.974, 0.565, 7.695], [9.91, 5.659, 6.665], [6.497, 2.114, 7.018], [3.475, 4.656, 10.205], [7.138, 0.727, 6.448], [10.269, 3.145, 12.601], [8.919, 4.444, 7.137], [8.658, 4.427, 8.756], [4.135, 9.626, 8.961], [7.307, 4.441, 9.72], [5.605, 9.325, 9.633], [0.545, 5.423, 11.364], [6.092, 4.233, 8.633], [1.27, 3.096, 13.358], [2.488, 2.455, 7.154], [8.942, 10.105, 8.514], [6.124, 3.7, 7.09], [1.508, 7.546, 6.375], [8.492, 1.073, 5.603], [7.32, 5.777, 10.637], [8.181, 0.109, 9.894], [1.085, 8.839, 10.212], [3.309, 4.565, 8.619], [6.03, 0.002, 5.502], [0.724, 1.404, 5.525], [4.2, 3.319, 10.874], [3.475, 1.879, 21.569], [5.225, 2.996, 21.85], [-0.022, 4.406, 21.369], [5.218, 4.367, 23.319], [3.582, 5.15, 17.643], [6.842, 6.442, 19.343], [5.233, 3.799, 17.955], [6.978, 0.413, 22.96], [6.976, 9.656, 21.378], [0.716, 2.219, 17.339], [1.724, 9.616, 23.332], [7.079, 1.154, 19.394], [6.973, 7.13, 21.561], [5.135, 7.996, 19.807], [1.773, 5.425, 19.422], [8.942, 2.697, 19.602], [1.449, 2.111, 15.277], [1.758, 9.142, 18.28], [-0.03, 6.343, 19.397], [1.831, 3.999, 17.878], [3.464, 4.407, 21.369], [8.532, 3.971, 17.96], [8.729, 2.994, 21.853], [8.722, 4.369, 23.32], [1.682, 0.212, 19.579], [3.427, -0.18, 17.91], [8.731, 9.617, 23.33], [5.226, 9.617, 23.333], [5.223, 8.247, 21.86], [3.445, 1.379, 19.323], [3.472, 9.655, 21.376], [8.387, 8.265, 16.517], [-0.022, 1.88, 21.571], [3.469, 5.658, 22.954], [1.726, 2.997, 21.857], [0.103, 1.377, 19.101], [-0.023, 9.657, 21.372], [-0.028, 7.131, 21.564], [5.229, 1.56, 23.38], [1.718, 6.81, 23.384], [1.634, 4.047, 15.759], [3.491, 2.595, 17.728], [7.053, -0.524, 18.115], [3.477, 0.41, 22.96], [5.215, 0.248, 19.499], [8.641, 5.512, 19.492], [5.117, 2.725, 19.731], [1.728, 1.559, 23.387], [5.223, 6.807, 23.382], [0.099, 7.725, 17.903], [8.017, 1.396, 14.041], [6.97, 5.66, 22.949], [8.66, 8.003, 19.623], [6.968, 4.406, 21.365], [3.499, 6.455, 19.352], [8.724, 8.248, 21.856], [-0.022, 0.408, 22.96], [9.242, 3.812, 13.59], [0.045, -0.315, 17.666], [7.539, 3.302, 14.417], [6.98, 1.881, 21.566], [8.719, 6.81, 23.381], [5.218, 9.364, 16.292], [1.714, 2.748, 19.678], [1.721, 8.248, 21.857], [3.471, 7.13, 21.57], [1.753, 7.9, 19.815], [5.179, 5.377, 19.554], [1.722, 4.368, 23.331], [8.727, 1.56, 23.387], [8.908, 0.228, 19.385], [-0.029, 5.662, 22.954], [0.205, 6.562, 16.335], [5.472, 6.634, 15.407], [2.09, 1.6, 12.244], [5.13, 5.656, 13.909], [6.478, 8.068, 15.822], [8.948, 9.128, 18.088], [3.453, 7.868, 17.866], [6.866, 5.07, 17.772], [3.696, 6.684, 16.311], [3.327, 6.387, 13.062], [7.037, 8.874, 14.248], [5.098, 9.246, 18.219], [8.502, 3.663, 16.061], [5.62, 3.146, 15.606], [0.05, 0.884, 14.711], [6.933, 2.474, 17.969], [6.287, 7.599, 17.792], [3.793, 4.26, 14.16], [-0.067, 4.953, 17.812], [2.117, 5.31, 14.152]]}, "run_times": ["melt and quench of 2 cells with the learned potential PET-MAD, 64 runs (164 atoms): 1,994 to 6,087 s each on 4 vCPUs (AMD EPYC, Intel Xeon).", "r²SCAN relaxation, 128 runs (164 atoms): 133 to 857 s each on 16 vCPUs (AMD EPYC, Intel Xeon).", "HSE06 single point, 4 runs (164 atoms): 592 to 781 s each on 16 vCPUs (AMD EPYC, Intel Xeon)."]}